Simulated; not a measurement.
{"formula": "Ba3MoO6", "space_group": "C2/m", "property": "elastic stiffness", "method": {"name": "r²SCAN, from the stresses under strains of about 1% with the atoms relaxed, at 0 K", "program": "dft", "known_error": "In our tests of r²SCAN on semiconductors and insulators without moments, the bulk modulus was typically 6% from the measured one (167 crystals), and the shear modulus 4%, mostly too high (57)."}, "notes": ["The constants are the independent ones, in Voigt's notation, with x along a and y in the plane of a and b.", "The first three moduli are a polycrystal's, as Hill's means of Reuss's and Voigt's bounds, and they give the sound speeds and the Debye temperature. The hydrostatic bulk modulus is a single crystal's, in the limit of zero pressure. The minimum conductivity is Cahill's estimate of what vibrations alone would carry in the same solid fully disordered, at high temperature, and isn't the crystal's.", "An elastically stable crystal can still have unstable vibrations.", "The remaining notes are on the crystal's structure and ground state.", "The gap in r²SCAN is typically 20 to 30% too narrow, by our tests."], "caution": "Some of these results are doubtful; see the notes after them.", "structure": {"cell": {"a": 10.503, "b": 6.091, "c": 6.315, "beta": 123.38}, "sites": [["Ba", "2a", 0, 0, 0], ["Ba", "4i", 0.243, 0, 0.7272], ["Mo", "2d", 0, 0.5, 0.5], ["O", "4i", 0.2956, 0, 0.1996], ["O", "8j", 0.0588, 0.2769, 0.3523]], "relaxed_in": "r²SCAN", "starting_structure": "a calculated one from the Alexandria database"}, "values": {"bulk_modulus_GPa": 98.6, "shear_modulus_GPa": 22.8, "young_modulus_GPa": 63.6, "poisson_ratio": 0.39, "elastically_stable": true, "elastic_constants_GPa": {"C11": 167, "C12": 52.4, "C13": 77.9, "C22": 144, "C23": 89.6, "C33": 145, "C44": 36.3, "C55": 44.1, "C66": 7.8, "C15": 7.8, "C25": -10.6, "C35": -19.6, "C46": -12.1}, "density_g_per_cm3": 5.95, "hydrostatic_bulk_modulus_GPa": 97.7, "bulk_modulus_bounds_GPa": [97.7, 99.5], "shear_modulus_bounds_GPa": [12.3, 33.4], "universal_anisotropy_index": 8.6, "bulk_over_shear_modulus": 4.32, "young_moduli_along_x_y_z_GPa": [117, 88.1, 68.7], "linear_compressibilities_along_x_y_z_per_TPa": [3.31, 4.13, 2.79], "longitudinal_sound_speed_km_per_s": 4.66, "transverse_sound_speed_km_per_s": 1.96, "mean_sound_speed_km_per_s": 2.22, "debye_temperature_K": 257, "minimum_lattice_thermal_conductivity_W_per_m_K": 0.73}, "ground_state": {"method": "r²SCAN", "program": "dft", "energy_above_hull_meV_per_atom": 26, "magnetic_order": "none"}, "notes_on_the_results": {"notes": ["The crystal is so anisotropic that its polycrystal's shear modulus, and what follows from that, is only a rough guide."]}, "run_times": {"this_property": ["r²SCAN relaxation in a fixed cell for the elastic constants, 9 runs (10 atoms, 5×5×5 k-mesh): from 4 s (1 step) to 42 s (7 steps) on 16 vCPUs (AMD EPYC), summing to 2.8 min."]}}